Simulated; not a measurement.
{"formula": "Rb2HoYSe4", "space_group": "P2/m", "property": "electric field gradients and quadrupole couplings", "method": {"name": "r²SCAN+rVV10", "program": "our DFT code", "known_error": "In our tests on 74 crystals, 83 quadrupole couplings of various elements lay typically 10% from the measured ones, and within 25% four times in five, though small ones can be far off."}, "notes": ["The gradients are for atoms at rest. Vzz is the tensor's principal value of largest size. A coupling is the size of eQVzz/h, for the isotope's tabulated quadrupole moment Q (Stone, IAEA, INDC(NDS)-0833, 2021). A site's number counts its element's sites in the structure's order.", "Any hyperfine field from the 4f moments of Ho is left out.", "The remaining notes are on the crystal's structure and ground state.", "Ho is calculated as trivalent, with its 4f electrons held in the core, so their moment and levels are left out. Its PAW file is pslibrary's, regenerated with an added f projector that was set by agreement with VASP.", "The gap in r²SCAN+rVV10 is usually too narrow, but the 4f levels that are left out, above all Pr's and Tb's, can really lie inside a wide gap, and make the real one narrower still."], "caution": "Some of these results are doubtful; see the notes after them.", "values": {"sites": {"Rb1": {"Vzz_1e21_V_per_m2": -5.68, "asymmetry": 0.01, "Vzz_axis": "at 45° to its shortest bond (to Se)", "isotope": "87Rb", "quadrupole_coupling_size_MHz": 18.3, "highest_NQR_line_MHz": 9.17}, "Rb2": {"Vzz_1e21_V_per_m2": -5.59, "asymmetry": 0.01, "Vzz_axis": "at 45° to its shortest bond (to Se)", "isotope": "87Rb", "quadrupole_coupling_size_MHz": 18.0, "highest_NQR_line_MHz": 9.02}, "Ho": {"Vzz_1e21_V_per_m2": null}, "Y": {"Vzz_1e21_V_per_m2": 1.34, "asymmetry": 0.09}, "Se1": {"Vzz_1e21_V_per_m2": -0.36, "asymmetry": 0.5}, "Se2": {"Vzz_1e21_V_per_m2": 0.175, "asymmetry": 1.0}}}, "structure": {"cell": {"a": 7.247, "b": 4.184, "c": 8.255, "beta": 107.01}, "sites": [["Rb", "1a", 0, 0, 0], ["Rb", "1e", 0.5, 0.5, 0], ["Ho", "1f", 0, 0.5, 0.5], ["Y", "1g", 0.5, 0, 0.5], ["Se", "2m", 0.2307, 0, 0.6967], ["Se", "2n", 0.2659, 0.5, 0.3026]], "relaxed_in": "r²SCAN+rVV10", "starting_structure": "a calculated one from the Alexandria database"}, "ground_state": {"method": "r²SCAN+rVV10", "program": "our DFT code", "energy_above_hull_meV_per_atom": 0, "magnetic_order_without_4f_moments": "none"}, "notes_on_the_results": {"notes": ["In 10²¹ V/m², Vzz comes out as +2.56 (asymmetry 0.06) at Ho. That isn't given as a value, since the 4f electrons are frozen as a round shell, which leaves out their own gradient.", "Where the asymmetry is near 1, Vzz's sign and axis say little."]}, "run_times": {"this_property": ["Our DFT code, r²SCAN+rVV10 single point with electric field gradients (8 atoms, 168 k-points): 28 s on 4 vCPUs (Intel Xeon)."]}}